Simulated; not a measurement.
{"formula": "Rb2BiWO4(PO4)", "space_group": "Ibca", "property": "dielectric response", "method": {"name": "r²SCAN perturbation theory, at 0 K", "program": "dft", "known_error": "In our tests of r²SCAN on salts of Pb or Bi, without spin–orbit coupling, the static permittivity was typically 17% from the measured one and up to 68% (12 crystals), and no electronic permittivity under 10 was compared with a measurement."}, "notes": ["The indices and the reflectance, at normal incidence, hold well below the gap and above the vibrations, and the polarisability is by Clausius and Mossotti's relation. A single permittivity is a mean over directions, and the single index and the reflectance follow from the mean electronic permittivity. The principal indices are listed lowest first, and the birefringence is their spread.", "Tensors have x along a and y in the plane of a and b, and a Born tensor is that of the atom at its site's listed position, with a row for each direction of the field. An element's sites are numbered in the structure's order.", "The listed frequencies are harmonic, at Γ and transverse, with each degenerate set given once. Stability away from Γ wasn't calculated.", "The remaining notes are on the crystal's structure and ground state.", "With spin–orbit coupling a gap in r²SCAN is usually too narrow, so it needn't be nearer the real one than the gap without."], "caution": "The crystal's structure or ground state is in some doubt; see the notes after the results.", "structure": {"cell": {"a": 7.1, "b": 12.523, "c": 20.531}, "sites": [["Rb", "16f", 0.0342, 0.082, 0.1575], ["Bi", "8d", 0.25, 0.3319, 0], ["W", "8e", 0, 0.25, 0.3371], ["P", "8d", 0.25, 0.073, 0], ["O", "16f", 0.0618, 0.1392, 0.7881], ["O", "16f", 0.0813, 0.15, 0.0099], ["O", "16f", 0.2017, 0.2166, 0.3859], ["O", "16f", 0.2245, 0.0007, 0.5593]], "relaxed_in": "r²SCAN", "starting_structure": "a calculated one from the Materials Project"}, "values": {"static_permittivity": 12.7, "electronic_permittivity": 3.01, "ionic_permittivity": 9.73, "refractive_index": 1.73, "principal_refractive_indices": [1.697, 1.744, 1.759], "birefringence": 0.062, "reflectance_below_the_gap": 0.072, "electronic_polarisability_Å3_per_formula_unit": 21.8, "static_permittivity_tensor": [[15.5, 0, 0], [0, 15.0, 0], [0, 0, 7.8]], "electronic_permittivity_tensor": [[3.04, 0, 0], [0, 3.09, 0], [0, 0, 2.88]], "born_charges_e": [{"site": "Rb", "mean": 1.31, "tensor": [[1.24, 0.02, 0.03], [0.02, 1.23, 0.13], [-0.07, 0.16, 1.45]]}, {"site": "Bi", "mean": 4.85, "tensor": [[5.23, 0, 0.96], [0, 5.45, 0], [0.24, 0, 3.88]]}, {"site": "W", "mean": 3.61, "tensor": [[3.79, -0.05, 0], [-0.15, 3.24, 0], [0, 0, 3.79]]}, {"site": "P", "mean": 3.44, "tensor": [[3.53, 0, -0.23], [0, 4.83, 0], [-0.04, 0, 1.97]]}, {"site": "O1", "mean": -1.47, "tensor": [[-0.84, 0.32, 0.2], [0.33, -1.84, -0.77], [0.28, -1.13, -1.71]]}, {"site": "O2", "mean": -2.23, "tensor": [[-3.45, 0.55, 0.06], [0.59, -2.49, 0], [0.04, 0.02, -0.76]]}, {"site": "O3", "mean": -1.78, "tensor": [[-2.11, 0.53, -1.38], [0.53, -0.91, 0.66], [-1.19, 0.54, -2.32]]}, {"site": "O4", "mean": -1.78, "tensor": [[-1.12, 0.16, 0.05], [0.1, -2.74, -0.26], [0.08, 0.1, -1.48]]}], "infrared_active_frequencies_cm-1": [33, 46, 46, 48, 59, 61, 62, 66, 66, 72, 77, 85, 90, 91, 96, 102, 108, 122, 127, 132, 135, 141, 149, 152, 155, 160, 174, 194, 209, 233, 270, 307, 308, 309, 317, 322, 332, 347, 372, 498, 515, 520, 541, 545, 583, 757, 803, 806, 855, 888, 928, 939, 942, 942, 1043, 1045, 1045], "permittivity_that_each_adds": [0.29, 0.06, 0.0, 0.2, 0.04, 0.01, 0.09, 0.0, 0.0, 0.94, 0.03, 0.54, 0.15, 0.0, 0.14, 0.05, 0.26, 2.77, 0.01, 0.01, 0.4, 0.0, 0.08, 2.18, 0.39, 0.02, 0.05, 0.07, 0.06, 0.01, 0.0, 0.1, 0.03, 0.0, 0.01, 0.0, 0.01, 0.01, 0.0, 0.0, 0.02, 0.0, 0.0, 0.03, 0.08, 0.11, 0.14, 0.02, 0.06, 0.0, 0.13, 0.0, 0.0, 0.0, 0.09, 0.0, 0.02], "other_optical_frequencies_cm-1": [31, 43, 45, 45, 51, 54, 59, 59, 62, 63, 67, 67, 69, 71, 72, 72, 74, 78, 78, 80, 81, 90, 91, 98, 101, 103, 105, 106, 109, 113, 123, 125, 128, 141, 143, 144, 144, 148, 150, 151, 153, 162, 162, 183, 200, 208, 208, 238, 248, 261, 311, 312, 316, 318, 321, 324, 325, 329, 330, 334, 339, 344, 348, 349, 360, 380, 444, 451, 474, 530, 531, 558, 563, 587, 614, 617, 757, 811, 814, 834, 847, 854, 856, 935, 940, 941, 942, 945, 947, 948, 950, 1023, 1023, 1039, 1047, 1117], "highest_polar_longitudinal_frequency_cm-1": 1098}, "ground_state": {"method": "r²SCAN", "program": "dft", "energy_above_hull_meV_per_atom": 0, "magnetic_order": "none"}, "notes_on_the_results": {"notes": ["Of the 9.73 that the ions add to the mean permittivity, 2.77 comes from the vibration at 122 cm⁻¹ (kinetic energy 51% O, 25% Bi and 19% P), 2.18 from that at 152 cm⁻¹ (71% O, 14% Bi and 11% P) and 0.94 from that at 72 cm⁻¹ (41% W, 33% Rb and 20% O). The lowest vibration that adds 0.1 or more is at 33 cm⁻¹ (42% O, 25% Rb and 22% W), and adds 0.29. The polar vibrations' mean frequency, weighted by what each adds and taken over inverse squares, is 95 cm⁻¹.", "The lowest optical vibration's kinetic energy is 47% Rb, 31% W and 17% O, and the highest one's 56% O and 44% P.", "The structure's symmetry forbids piezoelectricity.", "The remaining notes are on the crystal's structure and ground state.", "The ground state's band edges weren't searched for again with spin–orbit coupling, so its gap with that may be too wide.", "Without spin–orbit coupling, a wide gap in r²SCAN of an oxide of Bi is typically within about 10% of the measured edge of absorption."]}, "run_times": {"this_property": ["r²SCAN DFPT Γ-point phonons, permittivity and Born charges with their ground state (52 atoms, 16 k-points, further k-points of its own for the field's response): 5.4 min on 16 vCPUs (Intel Xeon)."]}}